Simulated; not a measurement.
{"material": "RhAs on AlGaN₂(000-1)", "family": "contacts to nitride semiconductors", "design": {"semiconductor": "AlGaN2", "face": "(000-1)", "contact": "RhAs"}, "name": "RhAs on AlGaN₂(000-1)", "semiconductor": "AlGaN2", "semiconductor_face": "(000-1)", "contact": "RhAs", "contact_structure": "relaxed from COD 9017395", "contact_space_group": "Pnma", "spin": "none, so any magnetic order is left out", "terminating_element": null, "segregated_element": null, "method": "Periodic cells of alternating semiconductor and contact, each with two interfaces and its own orientation of the contact, which takes the strain. The learned potential PET-MAD chose each cell's endings and arrangement. Our DFT code then relaxed all but the semiconductor's middle in r²SCAN (PAW, 480 eV). A barrier joins r²SCAN's Fermi level to the bulk's HSE06 band edges through the electrostatic potential in that middle, with spin–orbit coupling in the valence edge. It is the named face's, and the interface energy is the mean of that face's and the opposite one's. The interface energy is against the bulk semiconductor and the strained contact, whose strain energy is the learned potential's, at the chemical potentials given, which are in the middle of any range that is left free, and against the pure element for any added atoms. That with no reservoir has each cell at the potentials that favour it least, of those that the two crystals allow with the difference between the two mixed elements held as given. A relaxation has settled once its forces are under 0.12 eV/Å and the next step promises under 0.03 eV, or once they are under 0.35 eV/Å and two steps have gained under 0.03 eV.", "check_against_measurements": {"summary": "This method failed its comparison with measurements on such contacts. Against published electron barriers of 13 contacts on GaN and AlN, it was 1.16 eV off (root mean square), though studies of n-type and p-type layers differ by more than that among themselves. Within one study, the difference between two contacts was 1.00 eV off, which is worse than the 0.42 eV of predicting none. AlGaN₂, BN, most compounds and interface energies are unchecked. That comparison came before the search was made to favour stoichiometric faces, and a rerun of most of its cases was still worse than predicting none. The calculated gaps of GaN and AlN are 3.15 and 5.61 eV, against a measured 3.43 (Liu et al., MRS Proceedings) and 6.02 (Physical Review B 82, 075208, 2010). So these values are this method's, and aren't known to be a real contact's.", "properties": {}}, "notes": ["with one cell, the barrier is that of the arrangement found, and another search could give a different one", "across this face the ordered alloy is a stack of pure planes, and each face is tried with only three of its four endings, so which parent compound's layer the contact meets, and a surplus of up to a plane, needn't be a preference", "on this polar face the barrier is rough, as the potential's slope in the semiconductor's middle is followed in a straight line to the face", "arsenic's chemical potential is against its layers as r²SCAN relaxed them, which lie much further apart than in grey arsenic", "every interface is clean and at 0 K; the search lets the outer 3 to 4 Å of each crystal mix, which for a reactive metal can take up most or all of the contact, as that may be only 11 Å thick", "the search is short and can miss the lowest arrangement, and the barriers have no image lowering or band bending", "the k-mesh is shifted to leave out the zone's centre, so states at a band's very edge aren't sampled; a negative barrier means that the Fermi level lies in the band, and its size is rough", "VASP supplied the band edges' small steps from the k-mesh to the true extrema, and the spin–orbit shift", "the two mixed elements' chemical potentials differ as the energies of formation of AlN and GaN do, or as nearly as the contact allows", "in choosing the cells, any more or less N than a stoichiometric face has was priced at whichever end of the semiconductor's range of chemical potentials favours it least", "AlGaN₂ is an ordered crystal, which stands for the alloy with equal parts", "the search could add or remove outer atoms, so the element that meets the contact needn't be the one that usually ends this face"], "electron_barrier_eV": 1.82, "hole_barrier_eV": 2.36, "hse06_band_gap_eV": 4.18, "interface_energy_J_per_m2": 1.6, "interface_energy_with_no_reservoir_J_per_m2": 1.6, "values_are": "means over the cells", "cells_without_a_result": 0, "barrier_standard_error_eV": 0.27, "barrier_standard_error_is": "from the 0.27 eV by which such a contact's cells usually scatter", "chemical_potentials_against_the_elements_eV": {"Al": -2.6, "Ga": -0.65, "N": -0.65, "Rh": -0.52, "As": -0.52}, "cells": [{"contact_face": "(010)", "contact_strains_percent": [3.3, -4.0], "area_angstrom2": 34.3, "formula": "Al20As18Ga16N36Rh18", "electron_barrier_eV": 1.82, "hole_barrier_eV": 2.36, "interface_energy_J_per_m2": 1.6, "rough_electron_barrier_at_the_opposite_face_eV": 1.59, "k_mesh": [6, 4, 1], "largest_force_eV_per_angstrom": 0.019, "relaxation_settled": true, "thickest_mixed_layer_angstrom": 0.0, "contact_atoms": 36, "contact_atoms_over_3.6_angstrom_from_the_semiconductors": 28, "structure_from_the_learned_potential": {"lattice_angstrom": [[4.718, 2.724, 0.0], [-3.145, 5.448, 0.0], [1.606, 0.928, 39.722]], "species": ["As", "As", "Rh", "Rh", "Rh", "Rh", "As", "As", "Al", "Al", "Al", "Al", "N", "N", "N", "N", "Ga", "Ga", "Ga", "Ga", "N", "N", "N", "N", "Al", "Al", "Al", "Al", "N", "N", "N", "N", "Ga", "Ga", "Ga", "Ga", "N", "N", "N", "N", "Al", "Al", "Al", "Al", "N", "N", "N", "N", "Ga", "Ga", "Ga", "Ga", "N", "N", "N", "N", "Al", "Al", "Al", "Al", "N", "N", "N", "N", "Ga", "Ga", "Ga", "Ga", "N", "N", "N", "N", "Al", "Al", "Al", "Al", "N", "N", "N", "N", "As", "As", "Rh", "Rh", "Rh", "Rh", "As", "As", "Rh", "As", "As", "Rh", "As", "Rh", "As", "Rh", "Rh", "As", "As", "Rh", "As", "Rh", "As", "Rh", "Rh", "As", "As", "Rh"], "cartesian_positions_angstrom": [[2.139, 5.251, -14.653], [0.904, 1.946, -14.654], [0.102, 6.71, -14.589], [-2.0, 4.898, -14.587], [-0.838, 2.561, -13.052], [1.802, 3.434, -13.051], [4.151, 2.852, -12.792], [-0.169, 4.888, -12.791], [1.558, 2.773, -10.544], [-1.536, 2.682, -10.545], [1.566, 8.161, -10.395], [-0.01, 5.443, -10.395], [1.565, 0.94, -9.95], [1.6, 6.328, -9.95], [3.138, 3.621, -9.873], [-0.012, 3.627, -9.873], [1.571, 0.926, -7.928], [1.589, 6.343, -7.928], [3.136, 3.632, -7.91], [-0.003, 3.622, -7.911], [-0.001, 5.454, -7.301], [-3.139, 5.441, -7.301], [3.145, 5.444, -7.268], [1.57, 2.723, -7.268], [-1.572, 2.723, -5.366], [0.001, 5.45, -5.382], [0.003, -0.003, -5.382], [1.573, 2.723, -5.366], [1.571, 6.355, -4.82], [-1.573, 6.352, -4.82], [3.149, 3.628, -4.818], [-0.0, 3.634, -4.818], [1.573, 6.356, -2.846], [-1.573, 6.356, -2.846], [3.145, 3.632, -2.846], [0.0, 3.632, -2.846], [-1.573, 2.724, -2.178], [0.0, 5.448, -2.178], [0.0, 0.0, -2.178], [1.573, 2.724, -2.178], [-1.573, 2.724, -0.286], [0.0, 5.448, -0.286], [0.0, 0.0, -0.286], [1.573, 2.724, -0.286], [1.573, 6.356, 0.286], [-1.573, 6.356, 0.286], [3.145, 3.632, 0.286], [0.0, 3.632, 0.286], [1.573, 6.356, 2.252], [-1.573, 6.356, 2.252], [3.145, 3.632, 2.252], [0.0, 3.632, 2.252], [-1.573, 2.724, 2.919], [0.0, 5.448, 2.919], [0.0, 0.0, 2.919], [1.573, 2.724, 2.919], [-1.569, 2.724, 4.81], [0.0, 5.447, 4.807], [-0.001, 0.0, 4.807], [1.575, 2.727, 4.81], [1.572, 6.355, 5.386], [-1.574, 6.355, 5.386], [3.148, 3.633, 5.394], [0.002, 3.633, 5.394], [1.574, 6.353, 7.336], [1.57, 0.912, 7.337], [3.148, 3.636, 7.355], [0.003, 3.633, 7.354], [3.141, 5.459, 8.017], [1.579, 2.717, 8.017], [-3.139, 5.437, 8.02], [-0.007, 5.461, 8.021], [4.669, 2.719, 9.897], [-0.028, 5.408, 9.898], [-1.523, 2.714, 9.913], [1.588, 2.772, 9.913], [3.166, 3.642, 10.433], [0.02, 3.644, 10.435], [-1.603, 6.333, 10.492], [1.538, 6.341, 10.494], [1.134, 1.127, 12.349], [1.542, 5.865, 12.35], [3.454, 4.372, 12.547], [0.795, 3.526, 12.55], [-0.382, 5.854, 14.036], [1.739, 7.634, 14.041], [-0.917, 3.416, 14.21], [2.503, 2.944, 14.21], [3.59, 4.372, 15.985], [1.384, 5.996, 15.956], [1.171, 0.921, 15.956], [0.866, 3.642, 15.989], [-0.919, 3.376, 17.812], [-0.406, 5.746, 17.797], [2.468, 2.961, 17.814], [1.633, 7.666, 17.801], [3.563, 4.38, 19.637], [1.386, 5.969, 19.627], [1.147, 0.938, 19.628], [0.859, 3.616, 19.641], [-0.923, 3.373, 21.462], [-0.41, 5.737, 21.455], [2.462, 2.961, 21.464], [1.622, 7.669, 21.457], [3.555, 4.389, 23.317], [1.373, 5.972, 23.28], [1.143, 0.926, 23.281], [0.861, 3.607, 23.32]]}, "structure_relaxed_in_r2scan": {"lattice_angstrom": [[4.718, 2.724, 0.0], [-3.145, 5.448, 0.0], [1.707, 0.985, 39.747]], "species": ["As", "As", "Rh", "Rh", "Rh", "Rh", "As", "As", "Al", "Al", "Al", "Al", "N", "N", "N", "N", "Ga", "Ga", "Ga", "Ga", "N", "N", "N", "N", "Al", "Al", "Al", "Al", "N", "N", "N", "N", "Ga", "Ga", "Ga", "Ga", "N", "N", "N", "N", "Al", "Al", "Al", "Al", "N", "N", "N", "N", "Ga", "Ga", "Ga", "Ga", "N", "N", "N", "N", "Al", "Al", "Al", "Al", "N", "N", "N", "N", "Ga", "Ga", "Ga", "Ga", "N", "N", "N", "N", "Al", "Al", "Al", "Al", "N", "N", "N", "N", "As", "As", "Rh", "Rh", "Rh", "Rh", "As", "As", "Rh", "As", "As", "Rh", "As", "Rh", "As", "Rh", "Rh", "As", "As", "Rh", "As", "Rh", "As", "Rh", "Rh", "As", "As", "Rh"], "cartesian_positions_angstrom": [[2.056, 5.226, -14.636], [0.836, 1.891, -14.636], [0.048, 6.681, -14.589], [-2.053, 4.873, -14.59], [-0.883, 2.566, -13.052], [1.781, 3.4, -13.052], [4.116, 2.842, -12.798], [-0.199, 4.867, -12.798], [1.559, 2.773, -10.575], [-1.537, 2.688, -10.576], [1.563, 8.168, -10.41], [-0.008, 5.442, -10.41], [1.566, 0.939, -9.94], [1.596, 6.334, -9.94], [3.138, 3.629, -9.871], [-0.007, 3.627, -9.871], [1.575, 0.931, -7.948], [1.593, 6.346, -7.948], [3.138, 3.637, -7.93], [0.0, 3.623, -7.93], [0.003, 5.457, -7.293], [-3.136, 5.446, -7.293], [3.148, 5.447, -7.261], [1.573, 2.727, -7.261], [-1.572, 2.725, -5.374], [0.002, 5.452, -5.39], [0.004, -0.001, -5.39], [1.574, 2.724, -5.374], [1.572, 6.357, -4.809], [-1.572, 6.354, -4.809], [3.15, 3.63, -4.807], [0.001, 3.637, -4.807], [1.573, 6.356, -2.846], [-1.573, 6.356, -2.846], [3.145, 3.632, -2.846], [0.0, 3.632, -2.846], [-1.573, 2.724, -2.178], [0.0, 5.448, -2.178], [0.0, 0.0, -2.178], [1.573, 2.724, -2.178], [-1.573, 2.724, -0.286], [0.0, 5.448, -0.286], [0.0, 0.0, -0.286], [1.573, 2.724, -0.286], [1.573, 6.356, 0.286], [-1.573, 6.356, 0.286], [3.145, 3.632, 0.286], [0.0, 3.632, 0.286], [1.573, 6.356, 2.252], [-1.573, 6.356, 2.252], [3.145, 3.632, 2.252], [0.0, 3.632, 2.252], [-1.573, 2.724, 2.919], [0.0, 5.448, 2.919], [0.0, 0.0, 2.919], [1.573, 2.724, 2.919], [-1.574, 2.722, 4.816], [-0.004, 5.444, 4.811], [-0.005, -0.002, 4.811], [1.571, 2.724, 4.816], [1.566, 6.352, 5.382], [-1.579, 6.352, 5.382], [3.144, 3.63, 5.392], [-0.002, 3.632, 5.392], [1.566, 6.35, 7.339], [1.564, 0.905, 7.339], [3.143, 3.63, 7.362], [-0.002, 3.63, 7.362], [3.133, 5.455, 8.007], [1.573, 2.709, 8.007], [-3.142, 5.432, 8.014], [-0.012, 5.459, 8.014], [4.659, 2.715, 9.903], [-0.036, 5.401, 9.903], [-1.532, 2.712, 9.912], [1.583, 2.764, 9.912], [3.159, 3.641, 10.412], [0.015, 3.638, 10.412], [-1.613, 6.326, 10.492], [1.527, 6.336, 10.492], [1.162, 1.132, 12.359], [1.562, 5.887, 12.359], [3.485, 4.442, 12.522], [0.872, 3.52, 12.522], [-0.378, 5.818, 14.04], [1.705, 7.659, 14.04], [-0.851, 3.395, 14.227], [2.515, 3.012, 14.227], [3.584, 4.396, 16.081], [1.404, 5.994, 15.957], [1.176, 0.941, 15.957], [0.881, 3.628, 16.081], [-0.924, 3.404, 17.857], [-0.371, 5.764, 17.805], [2.487, 2.944, 17.856], [1.662, 7.691, 17.805], [3.583, 4.392, 19.644], [1.396, 5.981, 19.646], [1.16, 0.94, 19.646], [0.878, 3.629, 19.644], [-0.888, 3.372, 21.494], [-0.41, 5.721, 21.459], [2.477, 2.991, 21.494], [1.605, 7.68, 21.459], [3.554, 4.408, 23.325], [1.401, 5.985, 23.294], [1.167, 0.943, 23.294], [0.877, 3.596, 23.325]]}}], "run_times": ["structure search with the learned potential PET-MAD, 2 runs (108 to 204 atoms): 505 to 1,303 s each on 16 vCPUs (AMD EPYC).", "r²SCAN relaxation in our DFT code (108 atoms): 311 s on 16 vCPUs (Intel Xeon).", "r²SCAN single point in our DFT code (108 atoms): 606 s on 16 vCPUs (Intel Xeon)."]}